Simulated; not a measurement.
{"formula": "Sr2Au7Zn", "space_group": "P-4m2", "property": "Mössbauer parameters", "of": {"nucleus": "197Au"}, "method": {"name": "r²SCAN", "program": "dft", "known_error": "Those of linear gold(I) were 11 to 38% too small, and those of square-planar gold(III) up to 1.9 mm/s off, most of all where the measured one is near zero."}, "notes": ["Spin–orbit coupling is left out, which can move the gradients at and beside Au. In our tests it moved some heavy elements' by next to nothing, and Bi's in Bi₂Se₃ by over half.", "The line was fitted to shifts from −1.47 to +2.45 mm/s, so one outside that range may be further off."], "caution": "Some of these results are doubtful; see the notes after them.", "values": {"sites": {"Au1": {"isomer_shift_mm_per_s": null, "quadrupole_splitting_mm_per_s": 1.0, "Vzz_1e21_V_per_m2": 9.41, "asymmetry": 0, "Vzz_axis": "along c"}, "Au2": {"isomer_shift_mm_per_s": null, "quadrupole_splitting_mm_per_s": 0.95, "Vzz_1e21_V_per_m2": 8.97, "asymmetry": 0, "Vzz_axis": "along c"}, "Au3": {"isomer_shift_mm_per_s": null, "quadrupole_splitting_mm_per_s": 0.23, "Vzz_1e21_V_per_m2": 2.15, "asymmetry": 0, "Vzz_axis": "along c"}, "Au4": {"isomer_shift_mm_per_s": null, "quadrupole_splitting_mm_per_s": -2.97, "Vzz_1e21_V_per_m2": -26.7, "asymmetry": 0.54, "Vzz_axis": "along c (towards a neighbouring Au)"}, "Au5": {"isomer_shift_mm_per_s": null, "quadrupole_splitting_mm_per_s": -3.05, "Vzz_1e21_V_per_m2": -28.8, "asymmetry": 0.04, "Vzz_axis": "along c (towards a neighbouring Au)"}}}, "structure": {"cell": {"a": 4.192, "c": 12.652}, "sites": [["Sr", "2g", 0, 0.5, 0.247], ["Au", "1a", 0, 0, 0], ["Au", "1b", 0.5, 0.5, 0], ["Au", "1c", 0.5, 0.5, 0.5], ["Au", "2g", 0, 0.5, 0.6392], ["Au", "2g", 0, 0.5, 0.8513], ["Zn", "1d", 0, 0, 0.5]], "relaxed_in": "r²SCAN", "starting_structure": "a calculated one from the Alexandria database"}, "ground_state": {"method": "r²SCAN", "program": "dft", "energy_above_hull_meV_per_atom": 77, "magnetic_order": "none"}, "notes_on_the_results": {"notes": ["The parameters are for atoms at rest. Velocities are for the γ ray of 77.3 keV. The splitting has the sign of eQVzz, for the ground level's tabulated quadrupole moment Q of +547 mb (Stone, IAEA, INDC(NDS)-0833, 2021). A site's number counts its element's sites in the structure's order.", "At Au1 the isomer shift comes out as +1.23 mm/s.", "At Au2 the isomer shift comes out as +1.11 mm/s.", "At Au3 the isomer shift comes out as +2.44 mm/s.", "At Au3, a coarser mesh of k-points changes the quadrupole splitting by 0.03 mm/s.", "At Au4 the isomer shift comes out as +4.15 mm/s.", "At Au5 the isomer shift comes out as +4.05 mm/s.", "By Löwdin's projections in the DFT code, Au1's d orbitals hold 9.77 electrons, and dxy + dx²−y² − (dxz + dyz)/2 − dz² is 0.00, with z along the axis of Vzz; Au4's d orbitals hold 9.74 electrons, and dxy + dx²−y² − (dxz + dyz)/2 − dz² is +0.02, with z along the axis of Vzz; Au5's d orbitals hold 9.72 electrons, and dxy + dx²−y² − (dxz + dyz)/2 − dz² is +0.02, with z along the axis of Vzz. These counts move charge from anions to cations, so they compare only between sites with like neighbours, and to about 0.03 electron. A positive imbalance makes Vzz more positive, but uneven p orbitals, which aren't counted, often outweigh it.", "The isomer shift is against a source in Pt, from the density at the nucleus by a straight line that is fitted to the measured shifts of 12 sites. It misses those by nearly a fifth of their range, so the shift isn't given as a value."]}, "run_times": {"this_property": ["r²SCAN single point with electric field gradients (10 atoms, 1,800 k-points): 3.3 min on 4 vCPUs (Intel Xeon).", "r²SCAN single point with electric field gradients on a coarser k-mesh as a check (10 atoms, 864 k-points): 3.4 min on 4 vCPUs (Intel Xeon).", "r²SCAN single point (10 atoms, 392 k-points): 1.8 min on 4 vCPUs (Intel Xeon).", "Together these used 34 vCPU-minutes."]}}